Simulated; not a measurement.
{"formula": "AlVO3", "space_group": "P2_1/m", "property": "altermagnetism and spin splitting", "method": {"name": "r²SCAN+U (U = 1 eV on V)", "program": "dft", "known_error": "Its classing of a given order agreed with a second analysis for all 137 antiferromagnets in our tests, so it is as sure as the calculated order and structure."}, "notes": ["These values belong to the calculated collinear order, which may well not be the real one, and another order would have others.", "The remaining notes are on the crystal's structure and ground state.", "In our tests on oxides, the gap in r²SCAN with a U missed measured ones by 0.5 eV on average, and was about as often too wide as too narrow.", "r²SCAN+U can choose the wrong magnetic order, or give one to a crystal that really has none."], "structure": {"cell": {"a": 5.028, "b": 3.107, "c": 7.105, "beta": 103.34}, "sites": [["Al", "2e", 0.1394, 0.25, 0.153], ["V", "2e", 0.2806, 0.25, 0.5867], ["O", "2e", 0.4559, 0.25, 0.3548], ["O", "2e", 0.8037, 0.25, 0.9485], ["O", "2e", 0.9592, 0.25, 0.3497]], "relaxed_in": "r²SCAN+U (U = 1 eV on V)", "starting_structure": "a calculated one from the Alexandria database"}, "values": {"is_altermagnet": false, "largest_spin_moment_within_a_sphere_μB": 1.55}, "ground_state": {"method": "r²SCAN+U", "program": "dft", "energy_above_hull_meV_per_atom": 94, "magnetic_order": "antiferromagnetic"}, "notes_on_the_results": {"notes": ["In the calculated order, spins are opposed in all of the V–V pairs at 3.11 Å and in half at 3.17 Å. The real crystal's pattern can be another.", "It isn't an altermagnet, since a translation takes one spin's atoms to the other's, which makes the two spins' bands the same at every k-point. None of the orders that were searched is one.", "The remaining notes are on the crystal's structure and ground state.", "Another structure of this formula, one from the Materials Project in space group R-3, lies 71 meV per atom below the crystal."]}}